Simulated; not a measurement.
{"material": "ZrRh₃ on c-BN(001)", "family": "contacts to nitride semiconductors", "design": {"semiconductor": "c-BN", "face": "(001)", "contact": "ZrRh3"}, "name": "ZrRh₃ on c-BN(001)", "semiconductor": "c-BN", "semiconductor_face": "(001)", "contact": "ZrRh3", "contact_structure": "relaxed from COD 1539035", "contact_space_group": "Pm-3m", "spin": "none, so any magnetic order is left out", "terminating_element": null, "segregated_element": null, "method": "Periodic cells of alternating semiconductor and contact, each with two interfaces and its own orientation of the contact, which takes the strain. The learned potential PET-MAD chose each cell's endings and arrangement. Our DFT code then relaxed all but the semiconductor's middle in r²SCAN (PAW, 480 eV). A barrier joins r²SCAN's Fermi level to the bulk's HSE06 band edges through the electrostatic potential in that middle, with spin–orbit coupling in the valence edge. It and the interface energy are means of the cell's two interfaces. The interface energy is against the bulk semiconductor and the strained contact, whose strain energy is the learned potential's, at the chemical potentials given, which are in the middle of any range that is left free, and against the pure element for any added atoms. That with no reservoir has each cell at the potentials that favour it least, of those that the two crystals allow. A relaxation has settled once its forces are under 0.12 eV/Å and the next step promises under 0.03 eV, or once they are under 0.35 eV/Å and two steps have gained under 0.03 eV.", "check_against_measurements": {"summary": "This method failed its comparison with measurements on such contacts. Against published electron barriers of 13 contacts on GaN and AlN, it was 1.16 eV off (root mean square), though studies of n-type and p-type layers differ by more than that among themselves. Within one study, the difference between two contacts was 1.00 eV off, which is worse than the 0.42 eV of predicting none. AlGaN₂, BN, most compounds and interface energies are unchecked. That comparison came before the search was made to favour stoichiometric faces, and a rerun of most of its cases was still worse than predicting none. The calculated gaps of GaN and AlN are 3.15 and 5.61 eV, against a measured 3.43 (Liu et al., MRS Proceedings) and 6.02 (Physical Review B 82, 075208, 2010). So these values are this method's, and aren't known to be a real contact's.", "properties": {}}, "notes": ["with one cell, the barrier is that of the arrangement found, and another search could give a different one", "every interface is clean and at 0 K; the search lets the outer 3 to 4 Å of each crystal mix, which for a reactive metal can take up most or all of the contact, as that may be only 11 Å thick", "the search is short and can miss the lowest arrangement, and the barriers have no image lowering or band bending", "the k-mesh is shifted to leave out the zone's centre, so states at a band's very edge aren't sampled; a negative barrier means that the Fermi level lies in the band, and its size is rough", "VASP supplied the band edges' small steps from the k-mesh to the true extrema, and the spin–orbit shift", "in choosing the cells, any more or less N than a stoichiometric face has was priced at whichever end of the semiconductor's range of chemical potentials favours it least"], "electron_barrier_eV": 3.68, "hole_barrier_eV": 2.1, "hse06_band_gap_eV": 5.78, "interface_energy_J_per_m2": 3.73, "interface_energy_with_no_reservoir_J_per_m2": 4.21, "values_are": "means over the cells", "cells_without_a_result": 0, "barrier_standard_error_eV": 0.27, "barrier_standard_error_is": "from the 0.27 eV by which such a contact's cells usually scatter", "chemical_potentials_against_the_elements_eV": {"B": -1.32, "N": -1.32, "Zr": -1.49, "Rh": -0.5}, "cells": [{"contact_face": "(100)", "contact_strains_percent": [2.8, 2.8], "area_angstrom2": 32.6, "formula": "B44N44Rh20Zr8", "electron_barrier_eV": 3.68, "hole_barrier_eV": 2.1, "interface_energy_J_per_m2": 3.73, "rough_electron_barriers_at_the_semiconductors_upper_and_lower_faces_from_the_field_in_its_middle_eV": [3.56, 3.81], "k_mesh": [6, 6, 1], "largest_force_eV_per_angstrom": 0.343, "relaxation_settled": true, "thickest_mixed_layer_angstrom": 0.0, "contact_atoms": 28, "contact_atoms_over_3.6_angstrom_from_the_semiconductors": 15, "structure_from_the_learned_potential": {"lattice_angstrom": [[2.555, 5.11, 0.0], [-5.11, 2.555, 0.0], [1.786, 0.238, 29.831]], "species": ["Rh", "Rh", "Rh", "Rh", "Rh", "Zr", "Rh", "Zr", "B", "B", "B", "N", "N", "N", "N", "N", "B", "B", "B", "B", "B", "N", "N", "N", "N", "N", "B", "B", "B", "B", "B", "N", "N", "N", "N", "N", "B", "B", "B", "B", "B", "N", "N", "N", "N", "N", "B", "B", "B", "B", "B", "N", "N", "N", "N", "N", "B", "B", "B", "B", "B", "N", "N", "N", "N", "N", "B", "B", "B", "B", "B", "N", "N", "N", "N", "N", "B", "B", "B", "B", "B", "N", "N", "N", "N", "N", "B", "B", "B", "B", "B", "N", "N", "N", "N", "B", "Zr", "Rh", "Zr", "Rh", "Rh", "Rh", "Rh", "Rh", "Zr", "Zr", "Rh", "Rh", "Rh", "Rh", "Rh", "Rh", "Zr", "Zr", "Rh", "Rh"], "cartesian_positions_angstrom": [[0.519, 1.852, -10.499], [-1.994, 3.104, -10.494], [1.747, 4.302, -10.486], [-0.819, 5.58, -10.485], [-3.944, 2.512, -8.845], [-1.562, 1.042, -8.664], [-0.138, 3.572, -8.626], [-2.556, 5.102, -8.246], [-4.902, 2.521, -7.086], [-2.782, 2.587, -7.078], [0.013, 2.523, -7.0], [-2.528, 1.331, -6.339], [-2.575, 3.835, -6.312], [-2.564, 6.42, -6.31], [-0.028, 1.248, -6.305], [-0.006, 3.751, -6.286], [-1.268, 6.355, -5.45], [-1.293, 3.845, -5.436], [1.285, 3.849, -5.435], [-1.326, 1.277, -5.396], [-3.788, 3.845, -5.365], [-1.276, 5.108, -4.519], [1.264, 5.109, -4.51], [-3.832, 5.118, -4.502], [-3.828, 2.551, -4.506], [-1.28, 2.558, -4.493], [-0.002, 5.104, -3.614], [-2.554, 2.552, -3.602], [-2.552, 5.116, -3.611], [-0.0, 0.001, -3.614], [-0.004, 2.559, -3.604], [0.0, 6.387, -2.71], [-2.555, 3.832, -2.71], [-2.555, 6.387, -2.71], [0.0, 1.278, -2.71], [0.0, 3.832, -2.71], [1.278, 3.832, -1.807], [-1.278, 1.278, -1.807], [-1.278, 3.832, -1.807], [-1.278, 6.387, -1.807], [-3.832, 3.832, -1.807], [1.278, 5.11, -0.903], [-1.278, 2.555, -0.903], [-1.278, 5.11, -0.903], [-3.832, 2.555, -0.903], [-3.832, 5.11, -0.903], [-2.555, 5.11, 0.0], [0.0, 0.0, 0.0], [0.0, 2.555, 0.0], [0.0, 5.11, 0.0], [-2.555, 2.555, 0.0], [-2.555, 6.387, 0.903], [0.0, 1.278, 0.903], [0.0, 3.832, 0.903], [0.0, 6.387, 0.903], [-2.555, 3.832, 0.903], [-1.278, 3.832, 1.807], [-1.278, 6.387, 1.807], [-3.832, 3.832, 1.807], [1.278, 3.832, 1.807], [-1.278, 1.278, 1.807], [-1.278, 5.11, 2.71], [-3.832, 2.555, 2.71], [-3.832, 5.11, 2.71], [1.278, 5.11, 2.71], [-1.278, 2.555, 2.71], [-0.004, 2.554, 3.608], [0.002, 5.104, 3.609], [-2.555, 2.556, 3.619], [-2.551, 5.117, 3.605], [0.002, -0.002, 3.619], [-0.001, 3.823, 4.506], [0.004, 6.379, 4.519], [-2.553, 3.85, 4.51], [-0.005, 1.281, 4.526], [-2.538, 6.38, 4.511], [-1.272, 3.86, 5.405], [1.284, 3.807, 5.394], [-1.288, 1.266, 5.426], [-3.833, 3.849, 5.409], [-1.257, 6.375, 5.43], [1.299, 5.058, 6.274], [-1.314, 2.591, 6.319], [1.274, 2.546, 6.327], [-3.808, 2.552, 6.323], [-1.255, 5.111, 6.338], [-2.576, 2.807, 7.161], [-2.533, 7.614, 7.212], [0.087, 5.01, 7.239], [-0.04, 2.558, 7.244], [-2.564, 5.135, 7.271], [-0.262, 1.232, 7.976], [-2.414, 6.379, 8.106], [0.007, 3.789, 8.14], [-2.679, 3.84, 8.194], [-1.628, 1.083, 8.557], [-1.149, 5.125, 9.47], [1.439, 4.077, 9.709], [0.67, 1.413, 9.846], [-2.162, 2.519, 9.931], [-1.581, 7.098, 11.654], [0.973, 5.812, 11.655], [-0.274, 3.321, 11.679], [-2.75, 4.657, 11.743], [0.343, 1.38, 13.563], [-0.873, 5.236, 13.634], [1.65, 3.95, 13.611], [-2.19, 2.671, 13.577], [-2.83, 4.567, 15.498], [1.015, 5.879, 15.515], [-0.278, 3.292, 15.504], [-1.54, 7.155, 15.506], [0.382, 1.399, 17.439], [-0.929, 5.214, 17.372], [1.647, 3.951, 17.389], [-2.19, 2.675, 17.462]]}, "structure_relaxed_in_r2scan": {"lattice_angstrom": [[2.555, 5.11, 0.0], [-5.11, 2.555, 0.0], [1.822, 0.256, 29.729]], "species": ["Rh", "Rh", "Rh", "Rh", "Rh", "Zr", "Rh", "Zr", "B", "B", "B", "N", "N", "N", "N", "N", "B", "B", "B", "B", "B", "N", "N", "N", "N", "N", "B", "B", "B", "B", "B", "N", "N", "N", "N", "N", "B", "B", "B", "B", "B", "N", "N", "N", "N", "N", "B", "B", "B", "B", "B", "N", "N", "N", "N", "N", "B", "B", "B", "B", "B", "N", "N", "N", "N", "N", "B", "B", "B", "B", "B", "N", "N", "N", "N", "N", "B", "B", "B", "B", "B", "N", "N", "N", "N", "N", "B", "B", "B", "B", "B", "N", "N", "N", "N", "B", "Zr", "Rh", "Zr", "Rh", "Rh", "Rh", "Rh", "Rh", "Zr", "Zr", "Rh", "Rh", "Rh", "Rh", "Rh", "Rh", "Zr", "Zr", "Rh", "Rh"], "cartesian_positions_angstrom": [[0.565, 1.879, -10.453], [-1.979, 3.152, -10.464], [1.76, 4.28, -10.438], [-0.832, 5.593, -10.448], [-3.94, 2.526, -8.832], [-1.533, 1.093, -8.722], [-0.13, 3.636, -8.577], [-2.537, 5.078, -8.246], [-4.9, 2.518, -7.076], [-2.727, 2.604, -7.07], [0.0, 2.503, -7.006], [-2.51, 1.345, -6.354], [-2.568, 3.832, -6.306], [-2.553, 6.425, -6.325], [-0.019, 1.234, -6.297], [-0.007, 3.737, -6.311], [-1.254, 6.357, -5.472], [-1.289, 3.841, -5.443], [1.289, 3.847, -5.454], [-1.318, 1.279, -5.403], [-3.787, 3.842, -5.373], [-1.269, 5.111, -4.54], [1.264, 5.111, -4.525], [-3.827, 5.118, -4.518], [-3.828, 2.55, -4.513], [-1.278, 2.558, -4.507], [-0.001, 5.107, -3.625], [-2.551, 2.553, -3.614], [-2.548, 5.114, -3.623], [-0.001, -0.0, -3.624], [-0.003, 2.556, -3.618], [0.0, 6.387, -2.71], [-2.555, 3.832, -2.71], [-2.555, 6.387, -2.71], [0.0, 1.278, -2.71], [0.0, 3.832, -2.71], [1.278, 3.832, -1.807], [-1.278, 1.278, -1.807], [-1.278, 3.832, -1.807], [-1.278, 6.387, -1.807], [-3.832, 3.832, -1.807], [1.278, 5.11, -0.903], [-1.278, 2.555, -0.903], [-1.278, 5.11, -0.903], [-3.832, 2.555, -0.903], [-3.832, 5.11, -0.903], [-2.555, 5.11, 0.0], [0.0, 0.0, 0.0], [0.0, 2.555, 0.0], [0.0, 5.11, 0.0], [-2.555, 2.555, 0.0], [-2.555, 6.387, 0.903], [0.0, 1.278, 0.903], [0.0, 3.832, 0.903], [0.0, 6.387, 0.903], [-2.555, 3.832, 0.903], [-1.278, 3.832, 1.807], [-1.278, 6.387, 1.807], [-3.832, 3.832, 1.807], [1.278, 3.832, 1.807], [-1.278, 1.278, 1.807], [-1.278, 5.11, 2.71], [-3.832, 2.555, 2.71], [-3.832, 5.11, 2.71], [1.278, 5.11, 2.71], [-1.278, 2.555, 2.71], [-0.002, 2.551, 3.613], [0.002, 5.102, 3.614], [-2.556, 2.562, 3.619], [-2.555, 5.113, 3.609], [0.001, -0.007, 3.618], [0.001, 3.82, 4.506], [0.006, 6.384, 4.511], [-2.553, 3.849, 4.51], [-0.003, 1.274, 4.519], [-2.538, 6.377, 4.518], [-1.273, 3.855, 5.404], [1.28, 3.813, 5.406], [-1.286, 1.269, 5.422], [-3.834, 3.849, 5.41], [-1.25, 6.376, 5.434], [1.297, 5.066, 6.283], [-1.311, 2.591, 6.321], [1.265, 2.546, 6.318], [-3.805, 2.552, 6.325], [-1.249, 5.105, 6.336], [-2.574, 2.811, 7.155], [-2.528, 7.621, 7.208], [0.087, 5.001, 7.236], [-0.031, 2.561, 7.243], [-2.571, 5.145, 7.256], [-0.258, 1.232, 7.993], [-2.408, 6.387, 8.102], [0.027, 3.785, 8.159], [-2.673, 3.856, 8.172], [-1.62, 1.082, 8.541], [-1.114, 5.178, 9.443], [1.476, 4.12, 9.714], [0.707, 1.49, 9.85], [-2.112, 2.607, 9.856], [-1.536, 7.126, 11.562], [1.014, 5.891, 11.595], [-0.266, 3.353, 11.631], [-2.702, 4.698, 11.733], [0.378, 1.41, 13.49], [-0.81, 5.289, 13.607], [1.706, 3.986, 13.559], [-2.141, 2.727, 13.542], [-2.81, 4.603, 15.426], [1.085, 5.924, 15.481], [-0.219, 3.32, 15.446], [-1.489, 7.222, 15.448], [0.454, 1.441, 17.432], [-0.898, 5.252, 17.298], [1.698, 4.005, 17.304], [-2.145, 2.708, 17.378]]}}], "notes_on_the_results": {"notes": ["the search could add or remove atoms at the chemical potentials given, as if from a reservoir, and the interface energy includes what that gained; had the two crystals been their only source, with pure elements left over, the same cells would give 4.21 J/m², or less if those elements reacted in turn"]}, "run_times": ["structure search with the learned potential PET-MAD (116 atoms): 687 s on 16 vCPUs (Intel Xeon).", "r²SCAN relaxation in our DFT code (116 atoms): 83 s on 16 vCPUs (AMD EPYC).", "r²SCAN single point in our DFT code (116 atoms): 438 s on 16 vCPUs (AMD EPYC)."]}